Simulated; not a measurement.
{"title": "Infrared bands before and after a step. BH₃(g) + H* → BH₂* + H₂(g), at a surface Ge atom next to Ge on H-covered Si(001)-2×1", "sort": "exchange with a surface group", "process": "epitaxy on Si from the vapour, or its doping, pretreatment or contamination", "equation": "BH₃(g) + H* → BH₂* + H₂(g)", "surface": "H-covered Si(001)-2×1: rows of dimers, eight to a cell. Each dangling bond bears H. The site is the two atoms of one dimer (Ge and Ge), which each bear H. The step takes place at the first of those two atoms. In the equation, * marks a group on the surface.", "molecules": ["borane"], "series": [{"series": "exchange with a surface group, as the reaction changes (crystal: Si; face: (001)-2×1; cover of the other sites: H; at a surface Ge atom next to Ge)", "what_changes": "the reaction", "here": "BH₃(g) + H* → BH₂* + H₂(g)"}, {"series": "exchange with a surface group, as the site's atoms change (reaction: BH₃(g) + H* → BH₂* + H₂(g); crystal: Si; face: (001)-2×1; cover of the other sites: H)", "what_changes": "the site's atoms", "here": "at a surface Ge atom next to Ge"}], "method": {"structures": "The slab has 7 atomic layers, and was built at the bulk's r²SCAN+rVV10 lattice constants. Its lowest two layers are held, as is the underside's ending of H. The top's reconstruction and cover were chosen, and weren't tested against others. A learned potential (or in a few steps a rule) proposed the step's product, and r²SCAN+rVV10 in our DFT code relaxed it and the surface before the step. Lower forms may exist. The periodic cell is 15.37 by 15.37 Å at 90°, with about 10 Å of vacuum along z. For this record each method relaxed all but the 64 held atoms again, in that same cell, by our quasi-Newton optimiser on VASP's forces, to 0.015 eV/Å unless a doubt says otherwise.", "dft": "Plane-wave PAW DFT in VASP 6.6.1, with a cutoff of 520 eV, the single k-point (0.25, 0.25), Gaussian smearing of 0.02 eV, a dipole correction, and no spin unless a note says so. A value is r²SCAN+rVV10's unless it names another method.", "vibrations": "Each method's force constants are from central differences of its forces, at ±0.03 Å, or ±0.015 Å for an H on C, N, O, F or another H. Only the atoms whose positions are listed move: the added and the reacting groups, some other groups whose bond to H the step stretches, shortens or turns, and some of the atoms that hold them. The others are held in place, and atoms that a translation of the slab relates share their constants.", "bands": "A band gathers nearby modes with one assignment, and gives their summed intensity and their mean wavenumber, weighted by the intensities of r²SCAN+rVV10's modes. Another method's modes, and those with every moving H replaced by D, are matched by overlap, and left out where that is poor. Modes under 300 cm⁻¹ aren't given, nor the slab's own, nor most that are dark because like groups move out of phase. A band's coupling is the kinetic energy that the held neighbours would have as free masses, as a share of its own. It's stated from 4%, where the band is less sure, and the band is left out from 8%, or from 30% for a ligand's own motion. Some that are given still lie among the slab's own phonons, and would mix with them.", "assignments": "Our code makes the assignments, by each bond's share of the potential energy and the bends' kinetic energies. Shares are rough for bends, and for bonds in a ring or a bridge, so a name with a share under half is unsure too. “On” lists a group's bonded neighbours, and a dash says nothing of a bond's order. Symmetric and antisymmetric compare a bridge's bonds to like atoms, and otherwise the like bonds of the atom that is named first. A skeletal bend changes the directions of the named atom's bonds to heavy atoms. Its share is scaled down above 1100 cm⁻¹, where such motion is mostly recoil. A force constant is the Cartesian one between the bond's two atoms, along the bond, and not a valence one.", "intensities": "An intensity is the usual double-harmonic one, per mole of cells, for only the named directions of the field. The normal one is from the slope of the whole cell's dipole, so it includes the slab's screening, and is that for a field in the vacuum. That slope is found from the forces in fields of ±0.1 V/Å. The in-plane one sums both directions, from PBEsol's Born charges by perturbation theory, with no dipole correction. These are rough on so few k-points, and what their sum misses zero by is taken off the slab's own heavy atoms. ", "anharmonicity": "“With anharmonicity” is an estimate for stretches of H, which takes each bond as a Morse oscillator whose exponent is from DFT's forces at ±0.06 Å, with one exponent for all of a carbon's H. It's rough for hydrogen-bonded groups."}, "known_errors": ["Against 31 measured bands of groups on semiconductors, r²SCAN+rVV10's wavenumbers (with anharmonicity for stretches of H, and otherwise harmonic) are a median 0.6% off, or 12 cm⁻¹, with 12 too high. 30 are within 6%, and the worst is 7% off. Of 23 differences of 20 cm⁻¹ or more between like bands, 23 have the right sign, and their median error is 30%. That passed our marks, which were a median of 2.5%, nine in ten within 6%, four signs in five, and differences to 50%.", "Intensities weren't checked on surfaces. In 21 measured bands of 8 small gases, r²SCAN+rVV10's are a median 18% off, and lie between 0.7 and 1.6 times the measured ones, which are themselves unsure by 10 to 20%.", "On 10 structures, letting one more shell of atoms move moved the bands above 1200 cm⁻¹ by a median of under 0.1% (at most 0.9%), and moved or split the lower ones by a median 0.7% (at most 7.4%). The former's intensities of over 10 km/mol changed by a median of under 1% (at most 87%).", "On 10 structures, a cutoff of 800 eV with finer grids (or on a metal a finer k-mesh and semicore shells) moved the bands above 1200 cm⁻¹ by a median 0.4% (at most 0.9%), and moved or split the lower ones by a median 0.2% (at most 2.1%). The former's intensities of over 10 km/mol changed by a median 3% (at most 25%).", "Wavenumbers are unscaled, and are for this one structure at rest, with its periodic images moving in phase. Overtones, Fermi resonances, line widths, temperature, other conformers and sites, and coupling to groups that are held are all left out."], "before_the_step": {"moving_atoms": "Ge₂H₂", "modes_given": "6 of 12", "bands": [{"assignment": "Ge–H stretch of GeH on Ge and two Si", "at": "Ge11 Ge12", "modes": 2, "harmonic_per_cm": {"r²SCAN+rVV10": 2073, "rev-vdW-DF2": 1982, "PBEsol": 2013}, "range_per_cm": [2071, 2077], "by_field_per_cm": {"normal": 2077, "in_plane": 2071}, "with_anharmonicity_per_cm": 1994, "harmonic_with_D_per_cm": 1476, "normal_intensity_km_per_mol": {"r²SCAN+rVV10": 53, "rev-vdW-DF2": 51, "PBEsol": 42}, "in_plane_intensity_km_per_mol": {"PBEsol": 76}, "bond_Å": {"r²SCAN+rVV10": 1.538, "rev-vdW-DF2": 1.553, "PBEsol": 1.546}, "force_constant_eV_per_Å2": 15.2}, {"assignment": "bend of GeH on Ge and two Si", "at": "Ge11 Ge12", "modes": 4, "harmonic_per_cm": {"r²SCAN+rVV10": 570, "rev-vdW-DF2": 543, "PBEsol": 544}, "range_per_cm": [541, 573], "harmonic_with_D_per_cm": 407, "normal_intensity_km_per_mol": {"r²SCAN+rVV10": 0.2, "rev-vdW-DF2": 0.2, "PBEsol": 0.1}, "in_plane_intensity_km_per_mol": {"PBEsol": 1300}}], "agreement": "rev-vdW-DF2's wavenumbers lie a mean 4.6% below r²SCAN+rVV10's. PBEsol's wavenumbers lie a mean 3.7% below r²SCAN+rVV10's.", "positions_Å": "Ge11 8.36 7.69 13.78; Ge12 10.86 7.69 13.78; H159 7.80 7.69 15.21; H160 11.41 7.69 15.21"}, "after_the_step": {"moving_atoms": "BGe₂H₃", "modes_given": "11 of 18", "bands": [{"assignment": "antisymmetric B–H stretch of BH₂ on two Ge", "at": "B161", "modes": 1, "harmonic_per_cm": {"r²SCAN+rVV10": 2588, "rev-vdW-DF2": 2534, "PBEsol": 2537}, "with_anharmonicity_per_cm": 2485, "harmonic_with_D_per_cm": 1936, "normal_intensity_km_per_mol": {"r²SCAN+rVV10": 0.0, "rev-vdW-DF2": 0.0, "PBEsol": 0.0}, "in_plane_intensity_km_per_mol": {"PBEsol": 41}, "bond_Å": {"r²SCAN+rVV10": 1.2, "rev-vdW-DF2": 1.207, "PBEsol": 1.211}, "force_constant_eV_per_Å2": 20.9}, {"assignment": "symmetric B–H stretch of BH₂ on two Ge", "at": "B161", "modes": 1, "harmonic_per_cm": {"r²SCAN+rVV10": 2500, "rev-vdW-DF2": 2447, "PBEsol": 2445}, "with_anharmonicity_per_cm": 2397, "harmonic_with_D_per_cm": 1806, "normal_intensity_km_per_mol": {"r²SCAN+rVV10": 22, "rev-vdW-DF2": 20, "PBEsol": 15}, "in_plane_intensity_km_per_mol": {"PBEsol": 2.7}, "bond_Å": {"r²SCAN+rVV10": 1.2, "rev-vdW-DF2": 1.207, "PBEsol": 1.211}, "force_constant_eV_per_Å2": 20.9}, {"assignment": "Ge–H stretch of GeH on B, Ge and two Si", "at": "Ge12", "modes": 1, "harmonic_per_cm": {"r²SCAN+rVV10": 2019, "rev-vdW-DF2": 1929, "PBEsol": 1958}, "with_anharmonicity_per_cm": 1938, "harmonic_with_D_per_cm": 1437, "normal_intensity_km_per_mol": {"r²SCAN+rVV10": 14, "rev-vdW-DF2": 13, "PBEsol": 11}, "in_plane_intensity_km_per_mol": {"PBEsol": 110}, "bond_Å": {"r²SCAN+rVV10": 1.548, "rev-vdW-DF2": 1.563, "PBEsol": 1.556}, "force_constant_eV_per_Å2": 14.4}, {"assignment": "scissor of BH₂ on two Ge", "at": "B161", "modes": 1, "harmonic_per_cm": {"r²SCAN+rVV10": 1087, "rev-vdW-DF2": 1056, "PBEsol": 1026}, "harmonic_with_D_per_cm": 819, "normal_intensity_km_per_mol": {"r²SCAN+rVV10": 10, "rev-vdW-DF2": 10, "PBEsol": 6.7}, "in_plane_intensity_km_per_mol": {"PBEsol": 33}}, {"assignment": "wag of BH₂ on two Ge", "at": "B161", "modes": 1, "harmonic_per_cm": {"r²SCAN+rVV10": 774, "rev-vdW-DF2": 750, "PBEsol": 734}, "harmonic_with_D_per_cm": 619, "normal_intensity_km_per_mol": {"r²SCAN+rVV10": 2.8, "rev-vdW-DF2": 2.3, "PBEsol": 2.4}, "in_plane_intensity_km_per_mol": {"PBEsol": 37}}, {"assignment": "twist of BH₂ on two Ge", "at": "B161", "modes": 1, "harmonic_per_cm": {"r²SCAN+rVV10": 682, "rev-vdW-DF2": 655, "PBEsol": 649}, "harmonic_with_D_per_cm": 493, "normal_intensity_km_per_mol": {"r²SCAN+rVV10": 0.0, "rev-vdW-DF2": 0.0, "PBEsol": 0.0}, "in_plane_intensity_km_per_mol": {"PBEsol": 14}}, {"assignment": "rock of BH₂ on two Ge", "at": "B161", "modes": 1, "harmonic_per_cm": {"r²SCAN+rVV10": 602, "rev-vdW-DF2": 583, "PBEsol": 564}, "harmonic_with_D_per_cm": 465, "normal_intensity_km_per_mol": {"r²SCAN+rVV10": 0.0, "rev-vdW-DF2": 0.0, "PBEsol": 0.0}, "in_plane_intensity_km_per_mol": {"PBEsol": 490}}, {"assignment": "Ge–B stretch of BH₂ on two Ge", "at": "B161", "share_percent": 65, "mixed_with": "skeletal bend at GeH on B, Ge and two Si (17%)", "modes": 1, "harmonic_per_cm": {"r²SCAN+rVV10": 600, "rev-vdW-DF2": 578, "PBEsol": 586}, "harmonic_with_D_per_cm": 518, "normal_intensity_km_per_mol": {"r²SCAN+rVV10": 0.3, "rev-vdW-DF2": 0.3, "PBEsol": 0.5}, "in_plane_intensity_km_per_mol": {"PBEsol": 25}, "bond_Å": {"r²SCAN+rVV10": 1.987, "rev-vdW-DF2": 2.0, "PBEsol": 1.983}, "force_constant_eV_per_Å2": 11.6}, {"assignment": "bend of GeH on B, Ge and two Si", "at": "Ge12", "share_percent": 69, "mixed_with": "Ge–B stretch of BH₂ on two Ge (15%)", "modes": 2, "harmonic_per_cm": {"r²SCAN+rVV10": 547, "rev-vdW-DF2": 524, "PBEsol": 521}, "range_per_cm": [522, 554], "harmonic_with_D_per_cm": 394, "normal_intensity_km_per_mol": {"r²SCAN+rVV10": 0.7, "rev-vdW-DF2": 0.5, "PBEsol": 0.8}, "in_plane_intensity_km_per_mol": {"PBEsol": 260}}, {"assignment": "Ge–B stretch of BH₂ on two Ge", "at": "B161", "modes": 1, "harmonic_per_cm": {"r²SCAN+rVV10": 351, "rev-vdW-DF2": 341, "PBEsol": 371}, "harmonic_with_D_per_cm": 327, "normal_intensity_km_per_mol": {"r²SCAN+rVV10": 0.0, "rev-vdW-DF2": 0.0, "PBEsol": 0.0}, "in_plane_intensity_km_per_mol": {"PBEsol": 38}, "bond_Å": {"r²SCAN+rVV10": 2.196, "rev-vdW-DF2": 2.206, "PBEsol": 2.165}, "force_constant_eV_per_Å2": 3.4}], "agreement": "rev-vdW-DF2's wavenumbers lie a mean 3.2% below r²SCAN+rVV10's, and it agrees on the order of 10 of 10 pairs of bands 20 to 200 cm⁻¹ apart. PBEsol's wavenumbers lie a mean 3.1% below r²SCAN+rVV10's, and it agrees on the order of 10 of 10 pairs of bands 20 to 200 cm⁻¹ apart.", "positions_Å": "Ge11 8.19 7.69 13.79; Ge12 11.23 7.69 13.90; H160 12.39 7.69 14.93; B161 9.51 7.69 15.28; H163 9.63 6.64 15.86; H164 9.63 8.73 15.86"}, "difference_spectrum": {"about": "r²SCAN+rVV10's harmonic spectrum of the moving groups alone, after the step less before, for a field along the normal, with Gaussian lines 20 cm⁻¹ wide at half height. These are its largest peaks above 950 cm⁻¹ that come from the bands given, each as the km/mol of one line of the same height. A band that only shifts makes a loss beside a gain, though one of the two can be too low or too weak to be listed. Gases aren't included. Nor are any groups that were held, whose intensities can change by as much or more, as an adsorbate screens or turns them.", "peaks": [{"per_cm": 2500, "gain": 22, "mostly": "symmetric B–H stretch of BH₂ on two Ge"}, {"per_cm": 2077, "loss": 53, "mostly": "Ge–H stretch of GeH on Ge and two Si"}, {"per_cm": 2019, "gain": 14, "mostly": "Ge–H stretch of GeH on B, Ge and two Si"}, {"per_cm": 1087, "gain": 10, "mostly": "scissor of BH₂ on two Ge"}], "held_groups": "By PBEsol's forces in fields of ±0.1 V/Å, and with each bond as a local mode, the held bonds' stretches' summed normal intensity goes from 185 to 162 km/mol for 14 Si–H."}, "run_times": ["r²SCAN+rVV10 relaxation in VASP, after a rough warm-up in PBEsol, 2 runs (160 to 162 atoms): 943 to 1,157 s each on 32 vCPUs (AMD EPYC).", "r²SCAN+rVV10 force constants and dipole derivatives by finite differences in VASP, after a rough warm-up in PBEsol, 3 runs (160 to 162 atoms): 6,504 to 11,794 s each on 32 vCPUs (AMD EPYC).", "r²SCAN+rVV10 forces in two fields along the normal in VASP, after a rough warm-up in PBEsol, 2 runs (160 to 162 atoms): 959 to 2,226 s each on 32 vCPUs (AMD EPYC).", "rev-vdW-DF2 relaxation in VASP, after a rough warm-up in PBEsol, 2 runs (160 to 162 atoms): 1,383 to 1,954 s each on 16 vCPUs (AMD EPYC, Intel Xeon).", "rev-vdW-DF2 force constants and dipole derivatives by finite differences in VASP, after a rough warm-up in PBEsol, 2 runs (160 to 162 atoms): 10,716 to 15,129 s each on 16 vCPUs (AMD EPYC).", "rev-vdW-DF2 forces in two fields along the normal in VASP, after a rough warm-up in PBEsol, 2 runs (160 to 162 atoms): 1,022 to 1,149 s each on 16 vCPUs (AMD EPYC).", "PBEsol relaxation in VASP, after a rough warm-up in PBEsol, 2 runs (160 to 162 atoms): 663 to 836 s each on 16 vCPUs (AMD EPYC).", "PBEsol force constants and dipole derivatives by finite differences in VASP, after a rough warm-up in PBEsol, 2 runs (160 to 162 atoms): 5,266 to 6,873 s each on 16 vCPUs (AMD EPYC, Intel Xeon).", "PBEsol Born charges by perturbation theory in VASP, after a rough warm-up in PBEsol, 2 runs (160 to 162 atoms): 3,474 to 4,253 s each on 16 vCPUs (AMD EPYC).", "PBEsol forces in two fields along the normal in VASP, after a rough warm-up in PBEsol, 2 runs (160 to 162 atoms): 665 to 872 s each on 16 vCPUs (AMD EPYC, Intel Xeon)."]}